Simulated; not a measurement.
{"series": "Ions by the loss of NMe2 from M(vinyl)(NMe2)3, in the gas", "what_changes": "the central atom, M", "about": "These values are gathered from the members' own records, and the series may have further members that aren't given here. A pair of members is compared in the methods that have both. The methods disagree on it if two put it in opposite orders, each by more than any stated margin, and it's otherwise too close to tell if one is within that margin. Signs are counted likewise. A percentage is null where the mean size is within the margin. Agreement between methods doesn't show that they're right.", "quantities": [{"quantity": "the threshold at 0 K of dissociative attachment, with the electron on what is lost, in eV", "methods_and_checks": ["A threshold is the least energy that an electron has to bring for the parts at rest, with no barrier or resonance calculated, and a negative one means that the step gives out energy. Single points in PySCF, in a triple-zeta basis with diffuse functions (quadruple zeta for CCSD(T)), on ωB97X-D3(BJ) structures, with a shared spin–orbit shift and, unless the value is vertical, zero-point energy. A member may never have been made. Each ion has the lowest form that any start reached. Other isomers weren't searched for, and may lie lower. Thresholds of attachment aren't checked against measurements."], "members": [{"member": "e⁻ + Ti(vinyl)(NMe2)3 → Ti(vinyl)(NMe2)2 + NMe2⁻", "note": "Ti(vinyl)(NMe2)2 has 1 further Ti–C contact at a bonding distance (2.43 Å) and 1 further Ti–H contact at a bonding distance (2.17 Å).", "ωB97M-V": 2.83, "PBE0-D3(BJ)": 2.9, "r²SCAN-D4": 2.95, "B2GP-PLYP-D3(BJ)": 3.24}, {"member": "e⁻ + Zr(vinyl)(NMe2)3 → Zr(vinyl)(NMe2)2 + NMe2⁻", "note": "Zr(vinyl)(NMe2)2 has 1 further Zr–C contact at a bonding distance (2.59 Å) and 1 further Zr–H contact at a bonding distance (2.34 Å).", "ωB97M-V": 3.32, "PBE0-D3(BJ)": 3.24, "r²SCAN-D4": 3.1, "B2GP-PLYP-D3(BJ)": 3.44}, {"member": "e⁻ + Hf(vinyl)(NMe2)3 → Hf(vinyl)(NMe2)2 + NMe2⁻", "note": "Hf(vinyl)(NMe2)2 has 1 further Hf–C contact at a bonding distance (2.63 Å).", "ωB97M-V": 3.74, "PBE0-D3(BJ)": 3.62, "r²SCAN-D4": 3.49, "B2GP-PLYP-D3(BJ)": 3.81}], "agreement": {"margin": 0.05, "all methods": {"on_each_member's_sign": {"agree": 3, "disagree": 0}, "on_each_pair's_order": {"agree": 3, "disagree": 0}}, "PBE0-D3(BJ) against ωB97M-V": {"on_each_member's_sign": {"agree": 3, "disagree": 0}, "on_each_pair's_order": {"agree": 3, "disagree": 0}, "mean_difference": -0.0433, "mean_absolute_difference_as_percent_of_the_mean_size": 2.7, "mean_absolute_difference_in_changes_between_members_as_percent_of_their_mean_size": 20.9}, "r²SCAN-D4 against ωB97M-V": {"on_each_member's_sign": {"agree": 3, "disagree": 0}, "on_each_pair's_order": {"agree": 3, "disagree": 0}, "mean_difference": -0.117, "mean_absolute_difference_as_percent_of_the_mean_size": 6.0, "mean_absolute_difference_in_changes_between_members_as_percent_of_their_mean_size": 40.7}, "B2GP-PLYP-D3(BJ) against ωB97M-V": {"on_each_member's_sign": {"agree": 3, "disagree": 0}, "on_each_pair's_order": {"agree": 3, "disagree": 0}, "mean_difference": 0.2, "mean_absolute_difference_as_percent_of_the_mean_size": 6.1, "mean_absolute_difference_in_changes_between_members_as_percent_of_their_mean_size": 37.4}}}, {"quantity": "the threshold at 0 K of dissociative ionisation, in eV", "methods_and_checks": ["A threshold is the least energy that an electron has to bring for the parts at rest, with no barrier or resonance calculated, and a negative one means that the step gives out energy. Single points in PySCF, in a triple-zeta basis with diffuse functions (quadruple zeta for CCSD(T)), on ωB97X-D3(BJ) structures, with a shared spin–orbit shift and, unless the value is vertical, zero-point energy. A member may never have been made. Each ion has the lowest form that any start reached. Other isomers weren't searched for, and may lie lower. The check that follows covers only the members that are marked as within it. On 16 measured thresholds of dissociative ionisation (of halomethanes, three hydrides and three carbonyls), ωB97M-V is off by a mean of 0.25 eV (2.1%), which passes the limit of 3% that was set beforehand, as do its trends."], "members": [{"member": "e⁻ + Ti(vinyl)(NMe2)3 → Ti(vinyl)(NMe2)2⁺ + NMe2 + 2 e⁻", "ωB97M-V": 9.19, "PBE0-D3(BJ)": 9.04, "r²SCAN-D4": 8.95, "B2GP-PLYP-D3(BJ)": 9.18}, {"member": "e⁻ + Zr(vinyl)(NMe2)3 → Zr(vinyl)(NMe2)2⁺ + NMe2 + 2 e⁻", "ωB97M-V": 9.12, "PBE0-D3(BJ)": 8.95, "r²SCAN-D4": 8.86, "B2GP-PLYP-D3(BJ)": 9.17}, {"member": "e⁻ + Hf(vinyl)(NMe2)3 → Hf(vinyl)(NMe2)2⁺ + NMe2 + 2 e⁻", "ωB97M-V": 9.6, "PBE0-D3(BJ)": 9.43, "r²SCAN-D4": 9.35, "B2GP-PLYP-D3(BJ)": 9.62}], "agreement": {"margin": 0.05, "all methods": {"on_each_member's_sign": {"agree": 3, "disagree": 0}, "on_each_pair's_order": {"agree": 2, "disagree": 0, "too_close_to_tell": 1}}, "PBE0-D3(BJ) against ωB97M-V": {"on_each_member's_sign": {"agree": 3, "disagree": 0}, "on_each_pair's_order": {"agree": 3, "disagree": 0}, "mean_difference": -0.163, "mean_absolute_difference_as_percent_of_the_mean_size": 1.8, "mean_absolute_difference_in_changes_between_members_as_percent_of_their_mean_size": 4.2}, "r²SCAN-D4 against ωB97M-V": {"on_each_member's_sign": {"agree": 3, "disagree": 0}, "on_each_pair's_order": {"agree": 3, "disagree": 0}, "mean_difference": -0.25, "mean_absolute_difference_as_percent_of_the_mean_size": 2.7, "mean_absolute_difference_in_changes_between_members_as_percent_of_their_mean_size": 4.2}, "B2GP-PLYP-D3(BJ) against ωB97M-V": {"on_each_member's_sign": {"agree": 3, "disagree": 0}, "on_each_pair's_order": {"agree": 2, "disagree": 0, "too_close_to_tell": 1}, "mean_difference": 0.02, "mean_absolute_difference_as_percent_of_the_mean_size": 0.3, "mean_absolute_difference_in_changes_between_members_as_percent_of_their_mean_size": 12.5}}}, {"quantity": "the threshold at 0 K of dissociative attachment, with the electron on what remains, in eV", "methods_and_checks": ["A threshold is the least energy that an electron has to bring for the parts at rest, with no barrier or resonance calculated, and a negative one means that the step gives out energy. Single points in PySCF, in a triple-zeta basis with diffuse functions (quadruple zeta for CCSD(T)), on ωB97X-D3(BJ) structures, with a shared spin–orbit shift and, unless the value is vertical, zero-point energy. A member may never have been made. Each ion has the lowest form that any start reached. Other isomers weren't searched for, and may lie lower. Thresholds of attachment aren't checked against measurements."], "members": [{"member": "e⁻ + Ti(vinyl)(NMe2)3 → Ti(vinyl)(NMe2)2⁻ (rearranged) + NMe2", "note": "Ti(vinyl)(NMe2)2⁻ has 1 stretched or broken Ti–H bond (3.29 Å). So this value isn't comparable with an intact ion's.", "ωB97M-V": 3.01, "PBE0-D3(BJ)": 2.98, "r²SCAN-D4": 3.08, "B2GP-PLYP-D3(BJ)": 3.52}, {"member": "e⁻ + Zr(vinyl)(NMe2)3 → Zr(vinyl)(NMe2)2⁻ + NMe2", "ωB97M-V": 3.69, "PBE0-D3(BJ)": 3.55, "r²SCAN-D4": 3.4, "B2GP-PLYP-D3(BJ)": 3.7}, {"member": "e⁻ + Hf(vinyl)(NMe2)3 → Hf(vinyl)(NMe2)2⁻ + NMe2", "ωB97M-V": 4.12, "PBE0-D3(BJ)": 3.94, "r²SCAN-D4": 3.82, "B2GP-PLYP-D3(BJ)": 4.1}], "agreement": {"margin": 0.05, "all methods": {"on_each_member's_sign": {"agree": 3, "disagree": 0}, "on_each_pair's_order": {"agree": 3, "disagree": 0}}, "PBE0-D3(BJ) against ωB97M-V": {"on_each_member's_sign": {"agree": 3, "disagree": 0}, "on_each_pair's_order": {"agree": 3, "disagree": 0}, "mean_difference": -0.117, "mean_absolute_difference_as_percent_of_the_mean_size": 3.2, "mean_absolute_difference_in_changes_between_members_as_percent_of_their_mean_size": 13.5}, "r²SCAN-D4 against ωB97M-V": {"on_each_member's_sign": {"agree": 3, "disagree": 0}, "on_each_pair's_order": {"agree": 3, "disagree": 0}, "mean_difference": -0.173, "mean_absolute_difference_as_percent_of_the_mean_size": 6.1, "mean_absolute_difference_in_changes_between_members_as_percent_of_their_mean_size": 33.3}, "B2GP-PLYP-D3(BJ) against ωB97M-V": {"on_each_member's_sign": {"agree": 3, "disagree": 0}, "on_each_pair's_order": {"agree": 3, "disagree": 0}, "mean_difference": 0.167, "mean_absolute_difference_as_percent_of_the_mean_size": 5.0, "mean_absolute_difference_in_changes_between_members_as_percent_of_their_mean_size": 47.7}}}]}